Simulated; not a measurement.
{"formula": "Zn4SeS3", "space_group": "P-43m", "property": "a dopant's or impurity's charge states, levels and formation energy", "of": {"defect": "interstitial Mn"}, "series": ["Guests between the atoms in Zn4SeS3 (P-43m)", "Mn between the atoms in different crystals"], "results": {"r²SCAN": {"method": {"name": "r²SCAN supercell at one k-point, searched from several starting structures in PBEsol, corrected for its size, and set against HSE06's band edges, with the energies of the states that are stable or nearly so from a larger supercell of 96 atoms", "program": "VASP 6.6.1 for the supercells and the alignment of the band edges, and our DFT code for the host's permittivities, gap in HSE06 and competing phases, with our own scripts for the search, the relaxations and the size correction", "known_error": "As it's run here, against 10 measured levels of interstitials (all in Si or Ge), this method was 0.08 eV off on average, or 7% of the gap (18% at worst), where guessing mid-gap is 27% off. Any that it didn't find in the gap (2) count as at its edge. That passed our mark. The tests of the method as it's run here weren't blind: the calculation, and our rules for which values count, were refined after results on those cases had been seen, though nothing was fitted to them. Formation energies were checked only for 8 interstitial 3d metals in Si, and were 0.43 eV (16%) from measured ones on average, and mostly too low.", "formation_energies": "They are VASP's, all lowered by 0.02 eV, which is our DFT code's difference from it on single points at a charge of +2, each with its own elements. That is because VASP's PAW files here are lighter."}, "values": {"host_band_gap_in_HSE06_eV": 3.03, "stable_charges": [2, 1, 0, -1], "transition_levels": [{"charges": "+2/+1", "above_valence_band_eV": 1.96, "below_conduction_band_eV": 1.07}, {"charges": "+1/0", "above_valence_band_eV": 2.84, "below_conduction_band_eV": 0.19}, {"charges": "0/-1", "above_valence_band_eV": 2.97, "below_conduction_band_eV": 0.06}], "formation_energy_with_fermi_level_at_valence_band_top_eV": {"+2": -1.29, "+1": 0.67, "0": 3.51, "-1": 6.48, "-2": 10.35}, "formation_energy_with_fermi_level_in_mid_gap_eV": 1.74, "growth_for_these_energies": {"favours_the_defect": "most", "chemical_potentials_from_elements_at_0_K_eV": {"Mn": -0.45}, "in_equilibrium_with": ["the phases into which the crystal would decompose, in its place", "solid MnZn₃ from the Materials Project", "solid ZnS from the Materials Project", "solid MnS from the Materials Project"]}, "unpaired_electrons": {"+2": 5, "+1": 4, "0": 3, "-1": 4}}, "bader_charges": {"method": "Bader's partition of r²SCAN's density in our DFT code, on VASP's structures and spins, in units of e. They are usually much smaller than formal charges.", "by_the_cell's_charge": {"+2": {"guest": 1.13, "nearest_neighbours": [{"element": "Zn", "count": 3, "mean_charge": 0.92, "in_the_perfect_crystal": 0.93}, {"element": "Se", "count": 1, "mean_charge": -0.88, "in_the_perfect_crystal": -0.84}, {"element": "S", "count": 3, "mean_charge": -1.01, "in_the_perfect_crystal": -0.97}]}, "+1": {"guest": 0.89, "nearest_neighbours": [{"element": "Zn", "count": 1, "mean_charge": 0.7, "in_the_perfect_crystal": 0.93}, {"element": "Se", "count": 1, "mean_charge": -0.9, "in_the_perfect_crystal": -0.84}, {"element": "S", "count": 3, "mean_charge": -1.01, "in_the_perfect_crystal": -0.97}]}, "0": {"guest": 0.58, "nearest_neighbours": [{"element": "Zn", "count": 2, "mean_charge": 0.74, "in_the_perfect_crystal": 0.93}, {"element": "Se", "count": 1, "mean_charge": -0.9, "in_the_perfect_crystal": -0.84}, {"element": "S", "count": 2, "mean_charge": -1.01, "in_the_perfect_crystal": -0.97}]}, "−1": {"guest": 0.81, "nearest_neighbours": [{"element": "Zn", "count": 1, "mean_charge": 0.17, "in_the_perfect_crystal": 0.93}, {"element": "Se", "count": 1, "mean_charge": -0.91, "in_the_perfect_crystal": -0.84}, {"element": "S", "count": 2, "mean_charge": -1.03, "in_the_perfect_crystal": -0.97}]}}}, "second_code": {"method": "Our DFT code repeated the stable states in r²SCAN as single points on VASP's structures and spins, with its own PAW files and its own energies of the elements. It then searched each for a lower electronic state, with the spin free and the atoms held. The structures, the band edges, any change in a larger supercell and any hydrogen-like estimate are taken from the first calculation, so those aren't checked.", "levels_above_valence_band": {"(+2/+1)": {"VASP_eV": 1.96, "dft_eV": 1.96, "difference_as_percent_of_the_gap": 0.0}, "(+1/0)": {"VASP_eV": 2.84, "dft_eV": 2.83, "difference_as_percent_of_the_gap": -0.2}, "(0/−1)": {"VASP_eV": 2.97, "dft_eV": 2.99, "difference_as_percent_of_the_gap": 0.5}}, "formation_energy_from_the_elements_in_mid_gap": {"VASP_eV": 1.31, "dft_eV": 1.29, "difference_as_percent": -1.5}, "search_by_charge": {"+2": "It found no state more than 0.05 eV lower.", "+1": "It found no state more than 0.05 eV lower.", "0": "It found no state more than 0.05 eV lower.", "−1": "It found no state more than 0.05 eV lower."}}}, "HSE06": {"method": {"name": "HSE06 supercell at one k-point, with the atoms relaxed from where r²SCAN left them after a search in PBEsol, and also from where the other hybrid did, and corrected for its size, with r²SCAN's changes of energy in a larger supercell of 96 atoms", "program": "Our DFT code, after the semilocal runs in VASP 6.6.1, with our own scripts for the search, the relaxations and the size correction", "known_error": "As it's run here, against 9 measured levels of interstitials (all in Si or Ge), this method was 0.13 eV off on average, or 12% of the gap (28% at worst), where guessing mid-gap is 26% off. Any that it didn't find in the gap (2) count as at its edge. That missed our pass mark, since it lacked over a fifth of the levels. It gave no value for 1 more. The tests of the method as it's run here weren't blind: the calculation, and our rules for which values count, were refined after results on those cases had been seen, though nothing was fitted to them."}, "values": {"host_band_gap_eV": 3.03, "stable_charges": null, "transition_levels": [{"charges": "+2/+1", "above_valence_band_eV": 2.16, "below_conduction_band_eV": 0.87}, {"charges": "+1/0", "above_valence_band_eV": null, "below_conduction_band_eV": null}, {"charges": "0/-1", "above_valence_band_eV": null, "below_conduction_band_eV": null}]}}, "DD-RSH-CAM": {"method": {"name": "DD-RSH-CAM supercell at one k-point, with the atoms relaxed from where r²SCAN left them after a search in PBEsol, and also from where the other hybrid did, and corrected for its size, with r²SCAN's changes of energy in a larger supercell of 96 atoms", "program": "Our DFT code, after the semilocal runs in VASP 6.6.1, with our own scripts for the search, the relaxations and the size correction", "known_error": "As it's run here, against 9 measured levels of interstitials (all in Si or Ge), this method was 0.23 eV off on average, or 20% of the gap (54% at worst), and mostly too high, where guessing mid-gap is 26% off. Any that it didn't find in the gap (2) count as at its edge. That missed our pass mark, since it lacked over a fifth of the levels. It gave no value for 1 more. The tests of the method as it's run here weren't blind: the calculation, and our rules for which values count, were refined after results on those cases had been seen, though nothing was fitted to them."}, "values": {"host_band_gap_eV": 3.71, "stable_charges": null, "transition_levels": [{"charges": "+2/+1", "above_valence_band_eV": 3.01, "below_conduction_band_eV": 0.69}, {"charges": "+1/-1", "above_valence_band_eV": null, "below_conduction_band_eV": null}], "capture_of_a_carrier": {"charge_before": 1, "captures": "hole", "zero_phonon_line_eV": 3.01, "relaxation_energy_eV": 1.16, "mean_phonon_energy_meV": 24, "huang_rhys_factor": 49.0, "classical_barrier_to_nonradiative_capture_eV": 0.75, "emission_peak_if_radiative_eV": 1.86, "emission_width_at_300_K_eV": 0.6}}}}, "formation_energy_from_the_elements_in_mid_gap": {"about": "The guest comes from its element at 0 K, and any atom that it replaces returns to its own, so no compound limits their chemical potentials. The Fermi level is in the middle of HSE06's gap, and each method has its own lowest charge there. The elements have r²SCAN's structures and magnetic orders in each method, but for weak moments and moves worth under 0.05 eV, and any change that r²SCAN found in a larger supercell is added in each. Unless it's noted otherwise, the r²SCAN and rev-vdW-DF2 values are VASP's, shifted by our DFT code's difference from it on single points in r²SCAN. The HSE06 value comes from the same code and supercells as its levels, with no dispersion forces. The rev-vdW-DF2 value comes from single points in VASP on r²SCAN's structures and spins, at each charge within 0.5 eV of the lowest in r²SCAN. HSE06's and rev-vdW-DF2's formation energies haven't been checked against measurements.", "r²SCAN": {"program": "VASP, shifted towards our DFT code", "charge": 2, "energy_eV": 1.29}, "HSE06": {"no_value": "It isn't settled in this method."}, "rev-vdW-DF2": {"program": "VASP, shifted towards our DFT code", "charge": 2, "energy_eV": 2.0}, "agreement": {"on_the_sign": "they agree", "spread_eV": 0.71, "spread_as_percent_of_the_mean_size": 43}}, "explaining_quantities": {"about": "These are for the first supercell, and the charges that came out stable, except those whose energy is only an estimate. Each functional relaxes from the last one's structure, and stops once it's predicted to gain under 8 meV more (16 in r²SCAN, after its first step), so distances may be a few hundredths of an Å off its own minimum, or still the last one's. One k-point can split bonds that should be equal, by as much as 6% for a soft centre in a narrow gap, and so a splitting of that size doesn't show a real distortion. A guest's move off its site may be false too. Orbitals are Kohn–Sham ones at the supercell's one k-point, which misses the band edges, and count from that functional's own valence-band top with no correction for the cell's charge, so they aren't transition levels. The nearest atoms needn't all be bonded.", "host_band_edges_on_r²SCAN's_structure_with_the_mean_potentials_aligned": {"r²SCAN": {"valence_band_top_eV": 0.0, "conduction_band_bottom_eV": 2.4}, "HSE06": {"valence_band_top_eV": -0.42, "conduction_band_bottom_eV": 2.62}}, "host_static_permittivity_in_r²SCAN_principal_values": [8.8, 8.8, 8.8], "r²SCAN": {"moments_and_shares": "within VASP's atomic spheres", "by_charge": {"+2": {"nearest_atoms_Å": {"S": [2.37, 2.37, 2.38], "Se": [2.47], "Zn": [2.86, 2.87, 2.87, 2.92, 2.92, 2.93]}, "largest_move_of_a_host_atom_Å": 0.2, "the_cell's_moment_μB": 5, "moment_on_the_guest_μB": 4.2, "highest_filled_orbital": {"eV": -0.49, "percent_on_the_guest": 15}, "lowest_empty_orbital": {"eV": 2.35, "percent_on_the_guest": 80}}, "+1": {"nearest_atoms_Å": {"S": [2.31, 2.33, 2.55], "Zn": [2.42, 2.86, 2.87], "Se": [2.69]}, "largest_move_of_a_host_atom_Å": 0.29, "the_cell's_moment_μB": 4, "moment_on_the_guest_μB": 3.75, "highest_filled_orbital": {"eV": 1.56, "percent_on_the_guest": 55}, "lowest_empty_orbital": {"eV": 2.84, "percent_on_the_guest": 77}}, "0": {"nearest_atoms_Å": {"S": [2.24, 2.27], "Zn": [2.33, 2.69], "Se": [2.8]}, "largest_move_of_a_host_atom_Å": 0.35, "the_cell's_moment_μB": 3, "moment_on_the_guest_μB": 3.12, "highest_filled_orbital": {"eV": 2.39, "percent_on_the_guest": 73}, "lowest_empty_orbital": {"eV": 3.6, "percent_on_the_guest": 51}}, "-1": {"nearest_atoms_Å": {"S": [2.38, 2.39], "Zn": [2.4, 2.92], "Se": [2.47]}, "largest_move_of_a_host_atom_Å": 1.35, "the_cell's_moment_μB": 4, "moment_on_the_guest_μB": 3.73, "highest_filled_orbital": {"eV": 2.12, "percent_on_the_guest": 54}, "lowest_empty_orbital": {"eV": 3.46, "percent_on_the_guest": 57}}}}, "HSE06": {"moments_and_shares": "Hirshfeld's and Voronoi's, in our DFT code", "by_charge": {"+2": {"is_settled": false, "nearest_atoms_Å": {"S": [2.36, 2.37, 2.37], "Se": [2.46], "Zn": [2.88, 2.88, 2.88, 2.92, 2.92, 2.93]}, "largest_move_of_a_host_atom_Å": 0.2, "the_cell's_moment_μB": 5, "moment_on_the_guest_μB": 4.3, "highest_filled_orbital": {"eV": -0.56, "percent_on_the_guest": 4}, "lowest_empty_orbital": {"eV": 3.43, "percent_on_the_guest": 47}}, "+1": {"is_settled": false, "nearest_atoms_Å": {"S": [2.3, 2.31, 2.56], "Zn": [2.44], "Se": [2.67]}, "largest_move_of_a_host_atom_Å": 0.29, "the_cell's_moment_μB": 4, "moment_on_the_guest_μB": 3.85, "highest_filled_orbital": {"eV": 1.73, "percent_on_the_guest": 42}, "lowest_empty_orbital": {"eV": 3.94, "percent_on_the_guest": 35}}, "-1": {"is_settled": false, "nearest_atoms_Å": {"S": [2.38, 2.39], "Zn": [2.42, 2.92], "Se": [2.44]}, "largest_move_of_a_host_atom_Å": 1.34, "the_cell's_moment_μB": 4, "moment_on_the_guest_μB": 3.84, "highest_filled_orbital": {"eV": 2.33, "percent_on_the_guest": 39}, "lowest_empty_orbital": {"eV": 4.31, "percent_on_the_guest": 15}}}}, "DD-RSH-CAM": {"moments_and_shares": "Hirshfeld's and Voronoi's, in our DFT code", "by_charge": {"+2": {"is_settled": false, "nearest_atoms_Å": {"S": [2.38, 2.38, 2.38], "Se": [2.47], "Zn": [2.89, 2.89, 2.9, 2.93, 2.93, 2.94]}, "largest_move_of_a_host_atom_Å": 0.21, "the_cell's_moment_μB": 5, "moment_on_the_guest_μB": 4.49, "highest_filled_orbital": {"eV": -0.59, "percent_on_the_guest": 0}, "lowest_empty_orbital": {"eV": 4.47, "percent_on_the_guest": 20}}, "+1": {"is_settled": false, "nearest_atoms_Å": {"S": [2.36, 2.36, 2.57], "Zn": [2.51, 2.92, 2.92], "Se": [2.63]}, "largest_move_of_a_host_atom_Å": 0.37, "the_cell's_moment_μB": 4, "moment_on_the_guest_μB": 4.26, "highest_filled_orbital": {"eV": 2.27, "percent_on_the_guest": 25}, "lowest_empty_orbital": {"eV": 4.62, "percent_on_the_guest": 11}}, "-1": {"is_settled": false, "nearest_atoms_Å": {"S": [2.43, 2.45], "Zn": [2.47, 2.97], "Se": [2.5]}, "largest_move_of_a_host_atom_Å": 1.31, "the_cell's_moment_μB": 4, "moment_on_the_guest_μB": 4.28, "highest_filled_orbital": {"eV": 3.07, "percent_on_the_guest": 27}, "lowest_empty_orbital": {"eV": 4.95, "percent_on_the_guest": 19}}}}}, "structure": {"host": {"relaxed_in": "r²SCAN", "relaxed_by": "our DFT code", "cell": {"a": 5.459}, "sites": [["Zn", "4e", 0.2564, 0.2564, 0.2564], ["Se", "1a", 0, 0, 0], ["S", "3c", 0, 0.5, 0.5]], "starting_structure": "an ordered model of a disordered alloy, made by putting other elements into a structure from the Materials Project or the Crystallography Open Database and relaxing it with the learned potential PET-OMat"}, "defect_in_r²SCAN": {"supercell_vectors_Å": [[-5.459, -5.459, 5.459], [-5.459, 5.459, 5.459], [-5.459, 0.0, -10.918]], "the_16_nearest_atoms_from_the_guest_by_charge_Å": {"+2": [["S", -1.37, -1.36, 1.37], ["S", 1.39, -1.35, -1.37], ["S", -1.36, 1.38, -1.37], ["Se", 1.43, 1.43, 1.42], ["Zn", -0.02, -2.86, -0.05], ["Zn", -2.87, -0.02, -0.04], ["Zn", -0.03, -0.02, -2.87], ["Zn", -0.02, 2.92, -0.02], ["Zn", 0.0, -0.02, 2.92], ["Zn", 2.93, -0.01, 0.0], ["Se", 1.4, -4.09, 1.39], ["S", -1.38, -4.11, -1.38], ["S", -4.11, -1.38, -1.39], ["S", -1.37, -1.37, -4.12], ["S", 1.4, -1.36, 4.12], ["Se", -4.11, 1.41, 1.4]], "+1": [["S", 1.6, -1.47, -0.78], ["S", -1.49, 1.6, -0.79], ["Zn", -0.08, -0.04, -2.41], ["S", -1.33, -1.32, 1.74], ["Se", 1.42, 1.42, 1.79], ["Zn", 0.05, -2.82, 0.43], ["Zn", -2.84, 0.05, 0.41], ["Zn", -0.01, 2.96, 0.46], ["Zn", 2.97, -0.01, 0.46], ["Zn", 0.01, -0.01, 3.23], ["Se", 1.39, 1.41, -3.65], ["S", -1.38, -1.36, -3.74], ["S", -1.35, -4.06, -0.91], ["Zn", -2.65, -2.65, -2.26], ["S", -4.07, -1.34, -0.94], ["S", 1.41, 4.16, -0.93]], "0": [["S", 0.53, -1.59, -1.5], ["S", 0.54, 1.59, 1.53], ["Zn", 2.32, 0.2, -0.15], ["Zn", -0.61, 0.19, -2.62], ["Se", -2.08, -1.3, 1.34], ["Zn", -0.7, 2.79, -0.08], ["Zn", -0.66, 0.07, 2.83], ["S", -2.17, 1.45, -1.34], ["Zn", -0.72, -2.85, 0.0], ["Zn", -3.56, 0.08, -0.04], ["Se", 3.48, -1.3, 1.36], ["S", 3.59, 1.53, -1.45], ["Zn", 1.99, 2.73, -2.66], ["Zn", 2.02, -2.68, 2.73], ["S", 0.71, -4.06, 1.37], ["S", 0.73, -1.29, 4.09]], "-1": [["S", 2.1, -0.6, 0.94], ["S", -0.93, -0.59, -2.12], ["Zn", 1.65, 0.4, -1.7], ["Se", -0.65, 2.3, 0.63], ["Zn", -1.99, 0.76, 1.99], ["Zn", -2.21, -1.95, -0.75], ["Zn", 0.78, -1.96, 2.24], ["Se", -0.57, -3.2, 0.58], ["S", -0.59, -0.5, 3.41], ["S", -3.43, -0.47, 0.57], ["Zn", 3.09, -1.55, -1.09], ["Zn", 1.04, -1.61, -3.15], ["S", 2.29, 2.5, -2.31], ["Zn", 3.41, 0.84, 2.16], ["Zn", -2.16, 0.84, -3.43], ["Zn", 0.83, 3.59, 2.06]]}}}, "notes": {"on all the methods": ["Charges from +3 to −3 were calculated, in a supercell of 48 atoms whose images lie 9.5 Å apart. There, at one mean-value k-point, away from Γ, VASP relaxed 175 defect structures with PBEsol, and then, with r²SCAN, the best at each charge that the defect held. A relaxation stops, often at its first step in the second functional, once it is predicted to gain under 4 meV more in the first or 8 meV in the second (16 after its first step), and that gain is counted. One that runs out of steps may have up to 50 meV left. The size correction (after Kumagai and Oba) uses a static permittivity of 8.8. Of the structures in PBEsol, 96 began from random places, at charges of +2, +1, 0 and −1. An earlier best structure at each such charge was also relaxed further in PBEsol, towards a tolerance of 0.2 meV. Where PBEsol left other forms near the best there, the lowest few were relaxed in r²SCAN too. Last, ten in PBEsol began from the best structure of a nearby charge. That stage, with its finds carried to nearby charges, lowered the first supercell's own state by 0.23 eV at +2, 0.29 eV at +1 and 0.06 eV at −1.", "Only its likeliest places and some random ones were calculated, so a lower one may have been missed.", "A guest that takes a host atom's site, and leaves that atom between the others, can count as this defect too, but the search often misses such forms. The values aren't compared with those of the two as separate defects, which may cost less.", "Only the nearest neighbours are listed, so longer bonds may be left out.", "Every value leaves out spin–orbit coupling, which in r²SCAN narrows the host's gap by 0.05 eV (2%).", "The host was relaxed with its symmetry kept. On a coarser k-mesh that both codes took, VASP's gap with the supercell's PAW files differs from our DFT code's in HSE06 by −0.020 eV (−0.7%), and in DD-RSH-CAM by −0.018 eV (−0.5%).", "DD-RSH-CAM's share of exact exchange comes from the electronic permittivity in r²SCAN, and wasn't made self-consistent. Fitted to the screening in the random-phase approximation on r²SCAN's bands, its inverse range is 1.28 Å⁻¹.", "The search can still miss a lower structure. In 91 settled defects of a random sample, twelve further random starting structures at each charge that they held lowered the least energy at some Fermi level by over 0.1 eV in 11, in r²SCAN's first supercell. The median of those falls was 0.4 eV (17% of the gap), and the largest 1.9 eV. Counting unstable charges too, 27 of 424 states fell by over 0.1 eV. This record's search had one more round than was tested there, and how often that still misses a structure wasn't measured.", "At a charge of +2, +1 and −1, the search's last stage replaced its earlier state, for a gain of under 0.5 eV. That earlier state could still be the lower in a larger supercell or a hybrid.", "To scale any error here, 0.1 eV is 3.3% of this crystal's gap in HSE06. The tests and other runs of ours that the methods' notes cite mostly used earlier builds of the programs."], "on r²SCAN": ["Aligned by the mean electrostatic potential, HSE06's valence-band top lies 0.42 eV below r²SCAN's, and its conduction-band bottom 0.22 eV above r²SCAN's, whose gap is 2.40 eV with the supercell's settings. Unless it is said below, a deep level stays put while those edges move, so its depth changes by that edge's shift.", "With r²SCAN, VASP also relaxed the states that are stable or nearly so in a larger supercell, of 96 atoms whose images lie 13.4 Å apart, and corrected them likewise. That changed their energies by −0.01 eV at +2, −0.03 eV at +1, −0.05 eV at 0 and −0.08 eV at −1. The results include those changes, while the structures and the relaxation that follows a capture are the first cell's. Any other charge takes the change of the nearest one that was repeated. Counting from the valence-band top, the first cell alone gave (+2/+1) at 1.98 eV; (+1/0) at 2.85 eV; (0/−1) at 3.01 eV.", "At a charge of +2, with five unpaired electrons and 93% of the atoms' spin on one Mn, it has 3 S at 2.37 Å, 1 Se at 2.47 Å and 3 Zn at 2.87 Å. At a charge of +1, with four unpaired electrons and 94% of the atoms' spin on one Mn, it has 3 S at 2.31 to 2.55 Å, 1 Zn at 2.42 Å and 1 Se at 2.69 Å. At a charge of 0, with three unpaired electrons and 93% of the atoms' spin on one Mn, it has 2 S at 2.24 to 2.27 Å, 2 Zn at 2.33 to 2.69 Å and 1 Se at 2.80 Å. At a charge of −1, with four unpaired electrons and 96% of the atoms' spin on one Mn, it has 2 S at 2.39 Å, 1 Zn at 2.40 Å and 1 Se at 2.47 Å, and one Zn atom has moved 1.4 Å away from it.", "These energies put the crystal 8 meV per atom above its competing phases of other formulas, which is within the functional's error, so it is taken as level with them, which narrows the chemical potentials' range or fixes them. From its element at 0 K, whatever else that would form, it costs 0.45 eV less.", "Of that relaxation, 0.15 eV is the correction for the cell's size, mostly for the ions' polarisation beyond it. The motion and its forces are only those within the cell. By the forces that set off that motion, the phonons' mean energy is 24 meV, and so the Huang–Rhys factor is 38. That makes the band 0.34 eV wide at half its height in the cold, and 0.53 eV at 300 K. The two states' parabolas cross 0.31 eV up, which is the classical barrier to capture without light. Any error in HSE06's gap passes into these energies. Stiff modes rule the phonons' mean energy, so the Huang–Rhys factor is a lower bound. This isn't the light of a transition within Mn's own d or f shells, which wasn't calculated. In our tests of an earlier version of this method in GaN, emission peaks were 0.15 to 0.9 eV too low, or 4 to 26% of its gap.", "Where Mn has a partly filled d or f shell, its levels are less sure, since r²SCAN misplaces such a shell.", "With the Fermi level at the valence-band top, the formation energy is 0.03 eV at a charge of +3 and 14.37 eV at −3. By these runs those charges are never stable, and in a larger cell the defect may not keep them.", "With the Fermi level less than 0.65 eV above the valence-band top its energy is below zero, so it would form until it had pushed the Fermi level back.", "At a charge of −2, where it isn't stable, the last carriers may be the band's own, which only so small a cell holds near the defect. The level (0/−1) lies inside r²SCAN's own conduction band, and would leave the gap if it moved with that edge to HSE06's. The level (0/−1) lies so near the conduction-band bottom that the charge −1 may not be stable. The charge 0 is stable by only 0.07 eV, which is within this method's error, so it may not be stable at all. HSE06 often makes so wide a gap too narrow, by a few tenths of an eV or, in the widest, by over 2 eV, so levels may lie further from one edge or both than is given, and one just inside the true gap may be missed. The edges' error also passes into the formation energies of charged states, and of those with a shallow or localised carrier.", "The chemical potentials rest on energies at 0 K in r²SCAN, by our DFT code, of the elements, the host and any competing phases, each relaxed within its symmetry and searched for lower magnetic states in small cells. Those phases were picked from lists of known and predicted crystals by earlier calculations and learned potentials' estimates, so one may have been missed. Unmeasured cells that seem to be only the host with a little of the guest weren't counted."], "on HSE06": ["Our DFT code then relaxed the perfect cell and nine of the defect's structures in HSE06, on the same lattice. The perfect cell's atoms hardly moved. The valence-band top and the gap of 3.03 eV are HSE06's by our DFT code for the crystal's own cell, whose atoms were relaxed likewise, but on a k-mesh and with its symmetry kept. That hardly changed the gap.", "At each structure's end our DFT code searched for a lower electronic state, with the net spin free. The atoms were held in that search, so it can miss a state that is lower only once they have moved. For the states that count it found none more than 0.03 eV lower.", "At a charge of 0 the defect was also relaxed from the structure and spin that it has in DD-RSH-CAM, which gave no clearly lower state that it holds tightly. At a charge of −2 the defect was also relaxed from the structure and spin that it has in DD-RSH-CAM, which gave the state that counts, whose gain on relaxing is from there.", "With r²SCAN, VASP also relaxed the states that are stable or nearly so in a larger supercell, of 96 atoms whose images lie 13.4 Å apart, and corrected them likewise. That changed their energies by −0.01 eV at +2, −0.03 eV at +1, −0.05 eV at 0 and −0.08 eV at −1. HSE06 wasn't run in that cell, and its energies at those charges are given the same changes. Any other charge takes the change of the nearest one that was repeated.", "Whatever that state's energy, the charges +1 and −1 cross 3.01 eV above the valence-band top and 0.02 eV below the conduction-band bottom, so the donor level is at least that deep. (0/−1) isn't settled: at a charge of 0, a further electron may well be held like the one before it, but this method can't show by how much. The charge of −1 may not be stable at all, since the state at a charge of 0 may lie lower.", "At a charge of +2, with five unpaired electrons and 86% of the atoms' spin on one Mn, it has 3 S at 2.37 Å, 1 Se at 2.46 Å and 2 Zn at 2.88 Å. At a charge of +1, with four unpaired electrons and 90% of the atoms' spin on one Mn, it has 3 S at 2.30 to 2.56 Å, 1 Zn at 2.44 Å and 1 Se at 2.67 Å. At a charge of −1, with four unpaired electrons and 92% of the atoms' spin on one Mn, it has 2 S at 2.39 Å, 1 Zn at 2.42 Å and 1 Se at 2.44 Å, and one Zn atom has moved 1.3 Å away from it.", "The defect's own relaxation in HSE06 gained 0.01 eV at +3, 0.01 eV at +2, 0.01 eV at +1, 0.01 eV at 0, 0.02 eV at −1, 0.03 eV at −2 and 0.04 eV at −3.", "The atoms then move, by 4.8 amu^½ Å in mass-weighted distance, and give 0.97 eV to phonons, so the emission peaks at 1.20 eV. Of that relaxation, 0.15 eV is the correction for the cell's size, mostly for the ions' polarisation beyond it. The motion and its forces are only those within the cell. By the forces that set off that motion, the phonons' mean energy is 24 meV, and so the Huang–Rhys factor is 41. That makes the band 0.36 eV wide at half its height in the cold, and 0.54 eV at 300 K. The two states' parabolas cross 0.37 eV up, which is the classical barrier to capture without light. Any error in HSE06's gap passes into these energies. Stiff modes rule the phonons' mean energy, so the Huang–Rhys factor is a lower bound. This isn't the light of a transition within Mn's own d or f shells, which wasn't calculated. This hybrid's light, as it's calculated here, wasn't checked against measurement.", "Where Mn has a partly filled d or f shell, its levels are less sure, since its starting structures and spins come from semilocal functionals, and a hybrid too can misplace such a shell.", "These further numbers aren't settled. By HSE06's own states, at +3, +2, +1, 0, −1, −2 and −3, (+1/0) lies 0.11 eV inside the conduction band.", "HSE06 often makes so wide a gap too narrow, by a few tenths of an eV or, in the widest, by over 2 eV, so levels may lie further from one edge or both than is given, and one just inside the true gap may be missed."], "on DD-RSH-CAM": ["Our DFT code then relaxed the perfect cell and nine of the defect's structures in DD-RSH-CAM, on the same lattice. The perfect cell's atoms hardly moved. The valence-band top and the gap of 3.71 eV are DD-RSH-CAM's by our DFT code for the crystal's own cell, whose atoms were relaxed likewise, but on a k-mesh and with its symmetry kept. That widened the gap by 0.01 eV. DD-RSH-CAM's share of exact exchange falls from 100% at short range to 18% at long range, which is the inverse of the crystal's electronic permittivity, and is half way between at 0.4 Å.", "At each structure's end our DFT code searched for a lower electronic state, with the net spin free. The atoms were held in that search, so it can miss a state that is lower only once they have moved. At a charge of −2 the state that counts is that search's, with five unpaired electrons, and lies 0.67 eV below the state with three unpaired electrons from which the search began, which is part of its gain on relaxing.", "At a charge of 0 the defect was also relaxed from the structure and spin that it has in HSE06, which gave no clearly lower state that it holds tightly.", "With r²SCAN, VASP also relaxed the states that are stable or nearly so in a larger supercell, of 96 atoms whose images lie 13.4 Å apart, and corrected them likewise. That changed their energies by −0.01 eV at +2, −0.03 eV at +1, −0.05 eV at 0 and −0.08 eV at −1. DD-RSH-CAM wasn't run in that cell, and its energies at those charges are given the same changes. Any other charge takes the change of the nearest one that was repeated.", "As the Fermi level rises through the gap, the defect's charge seems to go from +2 to +1, then −1. (+2/+1) lies 3.01 eV above the valence-band top and 0.69 eV below the conduction-band bottom. (+1/−1) isn't settled: at a charge of 0, a further electron may well be held like the one before it, but this method can't show by how much. Whatever that state's energy, the charges +1 and −1 cross 3.52 eV above the valence-band top and 0.19 eV below the conduction-band bottom, so the donor level is at least that deep. The charge of −1 may not be stable at all, since the state at a charge of 0 may lie lower.", "That puts (+2/+1) 1.07 eV, (+1/0) 0.19 eV and (0/−1) 0.06 eV below HSE06's conduction-band bottom.", "At a charge of +2, with five unpaired electrons and 90% of the atoms' spin on one Mn, it has 3 S at 2.38 Å, 1 Se at 2.47 Å and 3 Zn at 2.90 Å. At a charge of +1, with four unpaired electrons and 88% of the atoms' spin on one Mn, it has 3 S at 2.36 to 2.57 Å, 1 Zn at 2.51 Å and 1 Se at 2.63 Å. At a charge of −1, with four unpaired electrons and 91% of the atoms' spin on one Mn, it has 2 S at 2.44 Å, 1 Zn at 2.47 Å and 1 Se at 2.50 Å, and one Zn atom has moved 1.3 Å away from it.", "The defect's own relaxation in DD-RSH-CAM gained 0.14 eV at +3, 0.02 eV at +2, 0.08 eV at +1, 0.26 eV at 0, 0.11 eV at −1, 0.97 eV at −2 and 0.25 eV at −3.", "At a charge of +1 the defect can capture a hole from the valence-band top, which frees 3.01 eV. The atoms then move, by 5.6 amu^½ Å in mass-weighted distance, and give 1.16 eV to phonons, so the emission peaks at 1.86 eV. Of that relaxation, 0.14 eV is the correction for the cell's size, mostly for the ions' polarisation beyond it. The motion and its forces are only those within the cell. By the forces that set off that motion, the phonons' mean energy is 24 meV, and so the Huang–Rhys factor is 49. That makes the band 0.39 eV wide at half its height in the cold, and 0.60 eV at 300 K. The two states' parabolas cross 0.75 eV up, which is the classical barrier to capture without light. Any error in DD-RSH-CAM's gap passes into these energies. Stiff modes rule the phonons' mean energy, so the Huang–Rhys factor is a lower bound. This isn't the light of a transition within Mn's own d or f shells, which wasn't calculated. This hybrid's light, as it's calculated here, wasn't checked against measurement.", "Where Mn has a partly filled d or f shell, its levels are less sure, since its starting structures and spins come from semilocal functionals, and a hybrid too can misplace such a shell.", "These further numbers aren't settled. By DD-RSH-CAM's own states, at +3, +2, +1, 0, −1, −2 and −3, (+1/0) lies 0.18 eV inside the conduction band."]}, "run_times": ["HSE06 single point, with a search for lower states, in our DFT code, 2 runs (48 to 49 atoms): 119 to 158 s each on 8 vCPUs (AMD EPYC).", "HSE06 relaxation, with a search for lower states, in our DFT code, 10 runs (48 to 49 atoms): 270 to 496 s each on 8 vCPUs (AMD EPYC, Intel Xeon).", "HSE06 band edges of the host in our DFT code, 2 runs (8 atoms): 8 to 19 s each on 16 vCPUs (AMD EPYC, Intel Xeon).", "HSE06 relaxation of the host's own cell in our DFT code (8 atoms): 12 s on 8 vCPUs (AMD EPYC).", "DD-RSH-CAM single point, with a search for lower states, in our DFT code, 2 runs (48 to 49 atoms): 267 to 456 s each on 8 vCPUs (AMD EPYC, Intel Xeon).", "DD-RSH-CAM relaxation, with a search for lower states, in our DFT code, 11 runs (48 to 49 atoms): 358 to 1,912 s each on 8 vCPUs (AMD EPYC, Intel Xeon).", "DD-RSH-CAM band edges of the host in our DFT code, 2 runs (8 atoms): 13 to 25 s each on 16 vCPUs (AMD EPYC, Intel Xeon).", "DD-RSH-CAM relaxation of the host's own cell in our DFT code (8 atoms): 11 s on 8 vCPUs (AMD EPYC).", "HSE06 single point of a reference in our DFT code (29 atoms): 716 s on 8 vCPUs (AMD EPYC).", "r²SCAN single point, with a search for lower states, in our DFT code, 5 runs (48 to 49 atoms): 28 to 53 s each on 8 vCPUs (AMD EPYC).", "r²SCAN single point of a reference in our DFT code (29 atoms): 75 s on 8 vCPUs (AMD EPYC)."]}